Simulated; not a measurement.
{"formula": "Ca2Rh2In", "space_group": "C2/c", "property": "electric field gradients and quadrupole couplings", "method": {"name": "r²SCAN", "program": "dft", "known_error": "In our tests on 74 crystals, 83 quadrupole couplings of various elements lay typically 10% from the measured ones, and within 25% four times in five, though small ones can be far off."}, "notes": ["The gradients are for atoms at rest. Vzz is the tensor's principal value of largest size. A coupling is the size of eQVzz/h, for the isotope's tabulated quadrupole moment Q (Stone, IAEA, INDC(NDS)-0833, 2021).", "Spin–orbit coupling is left out, which can move the gradients at and beside In. In our tests it moved some heavy elements' by next to nothing, and Bi's in Bi₂Se₃ by over half."], "caution": "Some of these results are doubtful; see the notes after them.", "structure": {"cell": {"a": 10.242, "b": 5.657, "c": 7.911, "beta": 104.32}, "sites": [["Ca", "8f", 0.1471, 0.1445, 0.1455], ["Rh", "8f", 0.1415, 0.3499, 0.5098], ["In", "4e", 0, 0.6214, 0.25]], "relaxed_in": "r²SCAN", "starting_structure": "a calculated one, made by putting other elements into a structure from the Materials Project or the Crystallography Open Database and relaxing it with the learned potential PET-OMat"}, "values": {"sites": {"Ca": {"Vzz_1e21_V_per_m2": 2.68, "asymmetry": 0.72, "isotope": "43Ca", "quadrupole_coupling_size_MHz": 2.64, "highest_NQR_line_MHz": 0.535}, "Rh": {"Vzz_1e21_V_per_m2": -4.92, "asymmetry": 0.27}, "In": {"Vzz_1e21_V_per_m2": -13.2, "asymmetry": 0.65, "Vzz_axis": "at 18° to its shortest bond (to Rh)", "isotope": "115In", "quadrupole_coupling_size_MHz": 246, "highest_NQR_line_MHz": 39.6}}}, "ground_state": {"method": "r²SCAN", "program": "dft", "energy_above_hull_meV_per_atom": 14, "magnetic_order": "none"}, "notes_on_the_results": {"notes": ["By Löwdin's projections, In's p orbital along the axis of Vzz holds 0.79 electrons, and the two across it 0.74 each on average. These counts move charge from anions to cations, so they compare only between sites with like neighbours, and to about 0.03 electron. In our tests an imbalance of under 0.2 electron followed the gradient poorly.", "At Ca and Rh, a coarser mesh of k-points may change the gradient by up to a quarter, or by 0.04 × 10²¹ V/m² where it is small.", "The remaining notes are on the crystal's structure and ground state.", "The crystal lies 14 meV per atom above another structure of this formula, one from OQMD in space group Immm."]}, "run_times": {"this_property": ["r²SCAN single point with electric field gradients, 2 runs (10 atoms): 18 s (810 k-points) and 24 s (1,920 k-points) on 16 vCPUs (AMD EPYC).", "r²SCAN single point (10 atoms, 400 k-points): 16 s on 16 vCPUs (AMD EPYC).", "Together these used 15 vCPU-minutes."]}}